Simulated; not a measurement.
{"formula": "MnTi2Se6", "space_group": "C2/m", "property": "magnetic moments under pressure", "method": {"name": "r²SCAN+rVV10, from cells of slightly less and more volume with the shape and atoms relaxed, at 0 K", "program": "dft", "known_error": "In our tests of r²SCAN on three strongly magnetic metals, the net moment's fall with pressure was within 12% of the measured one in two of them, but three times too small in YFe₂, and in 29 crystals whose d ln m/d ln V was 1 or more, another meta-GGA found no magnetic order in half, and typically differed by a factor of two in the rest."}, "notes": ["Its molecules, chains or layers are only weakly bound to one another, so the modulus, and any slope per GPa, is rough.", "The remaining notes are on the crystal's structure and ground state.", "Without a U, r²SCAN+rVV10 can turn an insulating sulfide or selenide with moments into a metal, as r²SCAN did GaV₄S₈ in our tests, though most such metals had no gap in HSE06 either.", "r²SCAN+rVV10 can give a metal moments that are too large, or that the real one lacks, and can choose the wrong order."], "caution": "The crystal's structure or ground state is in some doubt; see the notes after the results.", "structure": {"cell": {"a": 13.556, "b": 3.545, "c": 8.638, "beta": 108.38}, "sites": [["Mn", "2a", 0, 0, 0], ["Ti", "4i", 0.3331, 0, 0.6655], ["Se", "4i", 0.0268, 0, 0.299], ["Se", "4i", 0.3065, 0, 0.3606], ["Se", "4i", 0.3663, 0, 0.9721]], "relaxed_in": "r²SCAN+rVV10", "starting_structure": "a calculated one from the Alexandria database"}, "values": {"log_moment_slope_with_log_volume": 0.07, "hydrostatic_bulk_modulus_GPa": 28.1}, "ground_state": {"method": "r²SCAN+rVV10", "program": "dft", "energy_above_hull_meV_per_atom": 16, "magnetic_order": "ferromagnetic", "kind_of_order_is_decided_in_this_method": false}, "notes_on_the_results": {"notes": ["With 2% less and more volume (steps of 0.02 in ln V), and the shape and atoms relaxed, in the same magnetic order, the pressure changes by +0.60 and −0.53 GPa, which is a bulk modulus of 28.1 GPa. Each 1% of volume changes a by 0.63%, b by 0.12% and c by 0.44%, and the angles too.", "The integral of the spin density's size, which is 0.47 μB per atom, changes by +0.08% when squeezed and by +0.38% when stretched, so d ln m/d ln V is 0.07. The net moment changes by +0.005 and −0.001 μB per formula unit.", "The remaining notes are on the crystal's structure and ground state.", "The magnetic order is undecided, since the lowest states are too close to rank with confidence."]}, "run_times": {"this_property": ["r²SCAN+rVV10 relaxation in a fixed cell, 9 runs (9 atoms, 480 k-points, spin-polarised): from 27 s (2 steps) to 2.7 min (5 steps) on 16 vCPUs, summing to 10 min."]}}